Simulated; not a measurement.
{"formula": "HfZrRh2Sb2", "space_group": "R3m", "property": "electronic permittivity and Born charges", "method": {"name": "HSE06 perturbation theory, with the ions held, on the structure from r²SCAN", "program": "dft", "known_error": "In our tests of HSE06 on 19 crystals without moments, the electronic permittivity was typically 2% from the measured one, and at worst 35% too low."}, "notes": ["The indices and the reflectance, at normal incidence, hold well below the gap and above the vibrations, and the polarisability is by Clausius and Mossotti's relation.", "Tensors have x along a and y in the plane of a and b, and a Born tensor is that of the atom at its site's listed position, with a row for each direction of the field. An element's sites are numbered in the structure's order.", "The structure's stability wasn't tested in HSE06.", "The values leave out spin–orbit coupling.", "The remaining notes are on the crystal's structure and ground state.", "The gap in r²SCAN is typically 20 to 30% too narrow, by our tests."], "caution": "Some of these results are doubtful; see the notes after them.", "structure": {"cell": {"a": 4.441, "c": 21.761}, "sites": [["Hf", "3a", 0, 0, 0], ["Zr", "3a", 0, 0, 0.4999], ["Rh", "3a", 0, 0, 0.1245], ["Rh", "3a", 0, 0, 0.6254], ["Sb", "3a", 0, 0, 0.2504], ["Sb", "3a", 0, 0, 0.7496]], "relaxed_in": "r²SCAN", "starting_structure": "a calculated one from the Alexandria database"}, "values": {"electronic_permittivity": 14.0, "refractive_index": 3.74, "principal_refractive_indices": [3.736, 3.736, 3.736], "birefringence": 0.0, "reflectance_below_the_gap": 0.334, "electronic_polarisability_Å3_per_formula_unit": 24.0, "electronic_permittivity_tensor": [[14.0, 0, 0], [0, 14.0, 0], [0, 0, 14.0]], "born_charges_e": [{"site": "Hf", "mean": 3.3, "tensor": [[3.25, 0, 0], [0, 3.25, 0], [0, 0, 3.41]]}, {"site": "Zr", "mean": 3.12, "tensor": [[3.17, 0, 0], [0, 3.17, 0], [0, 0, 3.01]]}, {"site": "Rh1", "mean": -4.68, "tensor": [[-4.78, 0, 0], [0, -4.78, 0], [0, 0, -4.49]]}, {"site": "Rh2", "mean": -4.69, "tensor": [[-4.6, 0, 0], [0, -4.6, 0], [0, 0, -4.88]]}, {"site": "Sb1", "mean": 1.42, "tensor": [[1.41, 0, 0], [0, 1.41, 0], [0, 0, 1.44]]}, {"site": "Sb2", "mean": 1.53, "tensor": [[1.54, 0, 0], [0, 1.54, 0], [0, 0, 1.52]]}]}, "ground_state": {"method": "r²SCAN", "program": "dft", "energy_above_hull_meV_per_atom": 0, "magnetic_order": "none"}, "notes_on_the_results": {"notes": ["Where the gap without exact exchange is narrow or closed, as it is here, HSE06's electronic permittivity can be far off."]}, "run_times": {"this_property": ["HSE06 single point (6 atoms, 32 k-points): 10 s on 16 vCPUs (AMD EPYC).", "HSE06 DFPT permittivity and Born charges with their ground state (6 atoms, 32 k-points, further k-points of its own for the field's response): 2.3 min on 16 vCPUs (AMD EPYC).", "Together these used 39 vCPU-minutes."]}}